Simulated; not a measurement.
{"formula": "Bi2O3", "space_group": "P6_3mc", "property": "phonon spectrum", "method": {"name": "harmonic phonons by finite displacements in r²SCAN", "program": "Our DFT code for the forces and phonopy 4.13 for the dynamical matrices, with our own scripts for the force constants, their interpolation and the sums", "known_error": "In our tests of r²SCAN, 11 of 136 crystals with a measured structure had an imaginary mode, and in 7 crystals whose lowest mode was at 20i to 73i cm⁻¹, VASP's lay within 9 cm⁻¹ of it. Those tests had phonopy's usual interpolation, and not this one, which hasn't been tested against measurement. It's least sure for the softest sound waves, which it can make too stiff or too soft, above all in layers, chains or molecules."}, "notes": ["The force constants are from frozen waves at 4 distinct wavevectors, on a superlattice that is at least 11 Å across.", "The LO–TO splitting is from Born charges and ε∞ found by perturbation theory in our DFT code with r²SCAN.", "The optical frequencies at Γ are without the shift of the longitudinal modes.", "The zone's boundary is listed only where a wave doubles the cell.", "A negative frequency is an imaginary one.", "The vibrations are calculated without spin–orbit coupling, which can shift them with such heavy atoms.", "The remaining notes are on the crystal's structure and ground state.", "A real form can lie above another if it is made at high pressure or temperature. DFT can also misrank two forms, as r²SCAN puts rutile above anatase, and hcp Co above bcc.", "The gap in r²SCAN is typically 20 to 30% too narrow, by our tests.", "With spin–orbit coupling a gap in r²SCAN is usually too narrow, so it needn't be nearer the real one than the gap without."], "caution": "Some of these results are doubtful; see the notes after them.", "structure": {"cell": {"a": 7.692, "c": 5.952}, "sites": [["Bi", "2b", "1/3", "2/3", 0], ["Bi", "6c", 0.1748, 0.8252, 0.504], ["O", "6c", 0.1267, 0.8733, 0.1125], ["O", "6c", 0.4608, 0.5392, 0.7832]], "relaxed_in": "r²SCAN", "starting_structure": "a calculated one from the Materials Project"}, "values": {"has_imaginary_modes": true, "most_imaginary_frequency_cm-1": -79, "most_imaginary_at": "Γ", "highest_frequency_cm-1": 612, "optical_frequencies_at_gamma_cm-1": [-79, -36, -36, 31, 39, 39, 63, 63, 74, 74, 76, 81, 81, 109, 113, 113, 118, 126, 126, 141, 149, 156, 160, 160, 186, 186, 194, 201, 201, 208, 208, 214, 228, 262, 262, 266, 266, 315, 327, 327, 338, 347, 347, 389, 442, 443, 443, 448, 448, 449, 474, 495, 529, 529, 546, 546, 547], "highest_longitudinal_frequency_at_gamma_cm-1": 612, "frequencies_at_zone_boundary_cm-1": {"M": [-69, 21, 28, 28, 41, 41, 56, 58, 61, 73, 75, 79, 79, 79, 82, 96, 97, 109, 110, 117, 126, 130, 135, 141, 150, 153, 157, 165, 179, 180, 209, 211, 219, 220, 239, 249, 253, 264, 281, 283, 321, 332, 335, 337, 348, 361, 385, 400, 431, 442, 450, 457, 468, 491, 521, 527, 536, 553, 556, 608], "A": [-63, -63, -63, -63, -33, -33, 59, 59, 59, 59, 70, 70, 70, 70, 83, 83, 84, 84, 84, 84, 117, 117, 146, 146, 146, 146, 163, 163, 176, 176, 224, 224, 224, 224, 249, 249, 258, 258, 258, 258, 346, 346, 346, 346, 349, 349, 435, 435, 448, 448, 448, 448, 460, 460, 538, 538, 538, 538, 545, 545], "L": [-51, -51, -30, -30, 39, 39, 50, 50, 55, 55, 74, 74, 75, 75, 82, 82, 93, 93, 109, 109, 117, 117, 129, 129, 152, 152, 175, 175, 182, 182, 201, 201, 211, 211, 227, 227, 257, 257, 264, 264, 334, 334, 342, 342, 350, 350, 419, 419, 439, 439, 452, 452, 474, 474, 503, 503, 540, 540, 586, 586]}, "dispersion_cm-1": {"(ζ, 0, 0)": {"ζ = 0": [-79, -36, 0, 0, 0, 31, 39, 39, 63, 63, 74, 74, 76, 80, 81, 83, 109, 113, 118, 126, 126, 129, 141, 149, 156, 160, 186, 186, 194, 200, 201, 208, 208, 214, 228, 239, 262, 262, 266, 315, 320, 327, 327, 338, 347, 360, 389, 442, 443, 448, 448, 449, 474, 487, 495, 529, 529, 546, 547, 612], "ζ = 1/4*": [-74, -24, 22, 24, 33, 37, 43, 51, 65, 68, 69, 70, 76, 80, 88, 90, 106, 108, 112, 124, 127, 131, 141, 145, 146, 159, 170, 172, 188, 188, 212, 213, 224, 224, 232, 244, 245, 261, 265, 304, 322, 327, 330, 343, 344, 360, 387, 419, 435, 444, 451, 455, 474, 484, 510, 527, 542, 545, 550, 611], "ζ = 1/2": [-69, 21, 28, 28, 41, 41, 56, 58, 61, 73, 75, 79, 79, 79, 82, 96, 97, 109, 110, 117, 126, 130, 135, 141, 150, 153, 157, 165, 179, 180, 209, 211, 219, 220, 239, 249, 253, 264, 281, 283, 321, 332, 335, 337, 348, 361, 385, 400, 431, 442, 450, 457, 468, 491, 521, 527, 536, 553, 556, 608]}, "(ζ, ζ, 0)": {"ζ = 0": [-79, -36, 0, 0, 0, 31, 39, 39, 63, 63, 74, 74, 76, 80, 81, 83, 109, 113, 118, 126, 126, 129, 141, 149, 156, 160, 186, 186, 194, 200, 201, 208, 208, 214, 228, 239, 262, 262, 266, 315, 320, 327, 327, 338, 347, 360, 389, 442, 443, 448, 448, 449, 474, 487, 495, 529, 529, 546, 547, 612], "ζ = 1/3*": [-22, -22, -7, 43, 44, 44, 58, 59, 59, 64, 67, 75, 75, 91, 91, 95, 95, 107, 116, 116, 129, 129, 138, 147, 148, 148, 161, 161, 174, 180, 180, 222, 222, 222, 239, 254, 254, 271, 283, 283, 310, 332, 332, 346, 346, 363, 385, 387, 436, 448, 448, 450, 468, 492, 528, 528, 534, 534, 589, 589], "ζ = 1/2": [-69, 21, 28, 28, 41, 41, 56, 58, 61, 73, 75, 79, 79, 79, 82, 96, 97, 109, 110, 117, 126, 130, 135, 141, 150, 153, 157, 165, 179, 180, 209, 211, 219, 220, 239, 249, 253, 264, 281, 283, 321, 332, 335, 337, 348, 361, 385, 400, 431, 442, 450, 457, 468, 491, 521, 527, 536, 553, 556, 608]}, "(0, 0, ζ)": {"ζ = 0": [-79, -36, -36, 0, 0, 0, 31, 39, 39, 63, 63, 74, 74, 76, 81, 81, 113, 113, 118, 126, 126, 126, 141, 156, 160, 160, 168, 186, 186, 194, 201, 201, 208, 208, 228, 262, 262, 266, 266, 315, 327, 327, 338, 347, 347, 348, 426, 442, 443, 443, 448, 448, 449, 474, 529, 529, 545, 546, 546, 547], "ζ = 1/4*": [-64, -30, -30, -24, -24, 24, 29, 29, 53, 65, 65, 75, 75, 78, 78, 85, 98, 98, 110, 110, 119, 121, 146, 150, 150, 161, 161, 161, 169, 189, 209, 209, 224, 224, 230, 258, 258, 265, 265, 291, 335, 335, 342, 345, 345, 350, 430, 438, 445, 445, 448, 448, 453, 469, 531, 531, 544, 545, 545, 547], "ζ = 1/2": [-63, -63, -63, -63, -33, -33, 59, 59, 59, 59, 70, 70, 70, 70, 83, 83, 84, 84, 84, 84, 117, 117, 146, 146, 146, 146, 163, 163, 176, 176, 224, 224, 224, 224, 249, 249, 258, 258, 258, 258, 346, 346, 346, 346, 349, 349, 435, 435, 448, 448, 448, 448, 460, 460, 538, 538, 538, 538, 545, 545]}}, "density_of_states": {"bin_width_cm-1": 40, "percent_of_modes": [4, 14, 11, 10, 7, 8, 7, 1, 10, 1, 4, 8, 3, 5, 2, 0], "percent_imaginary": 4.7}, "mean_frequency_cm-1": null, "zero_point_energy_meV_per_atom": null, "vibrational_entropy_J_per_K_mol_atoms": null, "isochoric_heat_capacity_J_per_K_mol_atoms": null}, "ground_state": {"method": "r²SCAN", "program": "our DFT code", "energy_above_hull_meV_per_atom": 52, "magnetic_order": "none"}, "notes_on_the_results": {"notes": ["For the interpolation, each force constant, apart from the dipoles' part, which is summed by Ewald's method, is shared among its pair's periodic images, with weights that fall as the seventh power of their distance, and the shares are then adjusted to meet Born and Huang's conditions of rotational invariance and zero stress. That leaves the modes at the superlattice's own wavevectors as they were calculated.", "There are imaginary modes at 4 of the 4 wavevectors that were calculated. The lowest calculated mode is 79i cm⁻¹ at Γ. It has 64% of its kinetic energy on Bi and 36% on O, and moves the atoms mostly perpendicular to c. O moves furthest. So the crystal would distort at 0 K, unless zero-point motion prevents it. Heat can make such a structure stable, which harmonic phonons can't show.", "The sums over the modes don't count as values, since they need every mode to be real. With every imaginary mode, which is 4.7% of all, taken as a real one of the same size, the sums over the zone give a mean frequency of 235 cm⁻¹, a zero-point energy of 43.7 meV per atom, and at 298 K an entropy of 31.8 and a heat capacity of 21.7 J/(K·mol of atoms). The lowest gap in the spectrum runs from 363 to 385 cm⁻¹.", "The dispersion's lines are in the reciprocal axes of the conventional cell, and run from Γ up to the wave that doubles the primitive cell. A point with * is interpolated, which is least sure for the lowest branches, and can make a real mode imaginary, or an imaginary one real. At ζ = 0 the longitudinal modes have their shift for that direction.", "The remaining notes are on the crystal's structure and ground state.", "The crystal lies 52 meV per atom above another structure of this formula, a measured one (COD 1526458) in space group P2_1/c."]}, "run_times": {"this_property": ["Our DFT code, r²SCAN single point (20 atoms, 96 k-points): 34 s on 4 vCPUs (AMD EPYC).", "Our DFT code, r²SCAN single point, 55 runs: from 16 s (20 atoms, 96 k-points) to 88 s (40 atoms, 48 k-points) on 16 vCPUs (AMD EPYC), summing to 49 min.", "Our DFT code, r²SCAN DFPT permittivity and Born charges with their ground state (20 atoms, 80 k-points, further k-points of its own for the field's response): 27 s on 16 vCPUs (AMD EPYC).", "phonopy, phonon spectrum and thermal properties from given force constants (20 atoms): 8 s on 4 vCPUs (Intel Xeon).", "phonopy, phonon spectrum and thermal properties from given force constants (20 atoms): 24 s on 1 vCPU (Intel Xeon).", "phonopy, phonon density of states from given force constants (20 atoms): 6 s on 1 vCPU (Intel Xeon).", "phonopy, phonon dispersion from given force constants (20 atoms): 1 s on 1 vCPU (Intel Xeon).", "Together these used 13 vCPU-hours."]}}